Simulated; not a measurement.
{"formula": "La3NiAlS7", "space_group": "P6_3", "property": "phonon spectrum", "method": {"name": "harmonic phonons by finite displacements in r²SCAN", "program": "The DFT code for the forces and phonopy 4.13 for the interpolation, with our own scripts for the force constants and sums", "known_error": "In our tests of r²SCAN on magnetic insulators, mostly with a U, the highest optical frequency at Γ, without any longitudinal shift, was typically 1% from the measured one and at worst 35% (17 crystals), and the entropy, which lacks the spins' part, up to 22% too low (4)."}, "notes": ["The force constants are from frozen waves at 4 distinct wavevectors, on a superlattice that is at least 12 Å across.", "The LO–TO splitting is from Born charges and ε∞ found by perturbation theory with PBEsol+U, on the crystal as relaxed in PBEsol+U, with a U of 6.2 eV on Ni, so the longitudinal modes and the highest frequency are less sure than the rest.", "The optical frequencies at Γ are without the shift of the longitudinal modes.", "The sums over the modes are given whether or not the crystal survives to each temperature, and leave out anharmonicity, thermal expansion and the spins' part.", "An instability between the calculated wavevectors could be missed, as could a weak one to a uniform strain.", "The Debye temperature is that of a Debye spectrum with the same mean frequency, and can lie far from the usual one, which rests on the sound waves.", "The dispersion's lines are in the reciprocal axes of the conventional cell, and run from Γ up to the wave that doubles the primitive cell. A point with * is interpolated, which is least sure for the lowest branches, and can make a real mode imaginary. At ζ = 0 the longitudinal modes have their shift for that direction.", "The remaining notes are on the crystal's structure and ground state.", "r²SCAN can choose the wrong magnetic order, or give one to a crystal that really has none."], "caution": "The crystal's structure or ground state is in some doubt; see the notes after the results.", "structure": {"cell": {"a": 10.134, "c": 6.13}, "sites": [["La", "6c", 0.1439, 0.3736, 0], ["Ni", "2a", 0, 0, 0.3053], ["Al", "2b", "1/3", "2/3", 0.4229], ["S", "2b", "1/3", "2/3", 0.7846], ["S", "6c", 0.0875, 0.2227, 0.5644], ["S", "6c", 0.0999, 0.579, 0.2793]], "relaxed_in": "r²SCAN", "starting_structure": "a calculated one from the Materials Project"}, "values": {"has_imaginary_modes": false, "highest_frequency_cm-1": 490, "optical_frequencies_at_gamma_cm-1": [52, 74, 74, 74, 74, 78, 81, 86, 86, 90, 101, 101, 110, 110, 119, 119, 133, 133, 136, 144, 144, 147, 147, 154, 157, 160, 170, 170, 173, 174, 174, 176, 189, 189, 192, 193, 198, 198, 206, 206, 214, 214, 222, 222, 224, 224, 227, 229, 251, 251, 255, 257, 261, 261, 261, 269, 281, 288, 288, 294, 294, 354, 355, 426, 426, 442, 442, 473, 478], "highest_longitudinal_frequency_at_gamma_cm-1": 488, "frequencies_at_zone_boundary_cm-1": {"M": [42, 45, 48, 51, 68, 72, 75, 77, 81, 83, 86, 90, 94, 95, 98, 104, 107, 107, 121, 129, 133, 140, 141, 144, 146, 151, 159, 161, 165, 167, 169, 170, 174, 176, 182, 184, 187, 192, 198, 198, 202, 205, 213, 214, 219, 220, 220, 222, 225, 229, 231, 249, 253, 257, 257, 264, 264, 267, 271, 289, 294, 294, 296, 304, 354, 354, 427, 438, 443, 447, 474, 476], "A": [52, 52, 53, 53, 69, 69, 72, 72, 72, 72, 94, 94, 107, 107, 110, 110, 118, 118, 121, 121, 124, 124, 131, 131, 145, 145, 150, 150, 176, 176, 177, 177, 177, 177, 193, 193, 194, 194, 196, 196, 198, 198, 200, 200, 217, 217, 226, 226, 231, 231, 246, 246, 249, 249, 257, 257, 259, 259, 277, 277, 289, 289, 296, 296, 358, 358, 433, 433, 435, 435, 490, 490], "L": [52, 52, 59, 59, 68, 68, 72, 72, 84, 84, 90, 90, 97, 97, 110, 110, 118, 118, 122, 122, 127, 127, 129, 129, 147, 147, 150, 150, 176, 176, 178, 178, 182, 182, 187, 187, 192, 192, 198, 198, 199, 199, 203, 203, 211, 211, 227, 227, 231, 231, 242, 242, 251, 251, 256, 256, 261, 261, 273, 273, 292, 292, 298, 298, 358, 358, 434, 434, 435, 435, 488, 488]}, "dispersion_cm-1": {"(ζ, 0, 0)": {"ζ = 0": [0, 0, 0, 52, 74, 74, 74, 74, 78, 81, 86, 86, 90, 101, 103, 110, 110, 119, 120, 133, 133, 135, 144, 147, 147, 154, 157, 157, 160, 170, 173, 173, 174, 174, 176, 189, 189, 193, 193, 198, 201, 206, 214, 214, 220, 222, 222, 224, 227, 227, 229, 251, 251, 255, 257, 261, 261, 269, 281, 288, 288, 288, 294, 304, 354, 355, 426, 442, 442, 443, 473, 478], "ζ = 1/4*": [26, 27, 42, 55, 67, 71, 74, 75, 80, 82, 84, 89, 91, 98, 103, 106, 107, 118, 120, 129, 133, 137, 143, 146, 149, 152, 158, 160, 161, 168, 170, 173, 174, 175, 179, 186, 188, 193, 195, 199, 202, 205, 214, 215, 218, 221, 222, 224, 225, 228, 231, 249, 252, 256, 257, 262, 263, 268, 276, 288, 291, 293, 295, 304, 354, 355, 426, 440, 443, 446, 473, 477], "ζ = 1/2": [42, 45, 48, 51, 68, 72, 75, 77, 81, 83, 86, 90, 94, 95, 98, 104, 107, 107, 121, 129, 133, 140, 141, 144, 146, 151, 159, 161, 165, 167, 169, 170, 174, 176, 182, 184, 187, 192, 198, 198, 202, 205, 213, 214, 219, 220, 220, 222, 225, 229, 231, 249, 253, 257, 257, 264, 264, 267, 271, 289, 294, 294, 296, 304, 354, 354, 427, 438, 443, 447, 474, 476]}, "(ζ, ζ, 0)": {"ζ = 0": [0, 0, 0, 52, 74, 74, 74, 74, 78, 81, 86, 86, 90, 101, 103, 110, 110, 119, 120, 133, 133, 135, 144, 147, 147, 154, 157, 157, 160, 170, 173, 173, 174, 174, 176, 189, 189, 193, 193, 198, 201, 206, 214, 214, 220, 222, 222, 224, 227, 227, 229, 251, 251, 255, 257, 261, 261, 269, 281, 288, 288, 288, 294, 304, 354, 355, 426, 442, 442, 443, 473, 478], "ζ = 1/3*": [42, 53, 55, 55, 61, 61, 77, 78, 78, 88, 88, 89, 94, 99, 99, 99, 107, 107, 117, 132, 132, 140, 140, 140, 150, 150, 158, 161, 167, 167, 168, 170, 170, 180, 180, 186, 187, 187, 199, 199, 202, 212, 212, 215, 218, 218, 220, 224, 225, 225, 231, 253, 253, 253, 258, 265, 265, 265, 268, 293, 294, 294, 299, 299, 354, 354, 427, 441, 441, 447, 475, 475], "ζ = 1/2": [42, 45, 48, 51, 68, 72, 75, 77, 81, 83, 86, 90, 94, 95, 98, 104, 107, 107, 121, 129, 133, 140, 141, 144, 146, 151, 159, 161, 165, 167, 169, 170, 174, 176, 182, 184, 187, 192, 198, 198, 202, 205, 213, 214, 219, 220, 220, 222, 225, 229, 231, 249, 253, 257, 257, 264, 264, 267, 271, 289, 294, 294, 296, 304, 354, 354, 427, 438, 443, 447, 474, 476]}, "(0, 0, ζ)": {"ζ = 0": [0, 0, 0, 52, 74, 74, 74, 74, 81, 82, 86, 86, 90, 101, 101, 110, 110, 119, 119, 133, 133, 135, 144, 144, 147, 147, 157, 157, 169, 170, 170, 174, 174, 176, 189, 189, 193, 193, 198, 198, 206, 206, 214, 214, 217, 222, 222, 224, 224, 227, 230, 251, 251, 255, 259, 261, 261, 261, 281, 284, 288, 288, 294, 294, 354, 355, 426, 426, 442, 442, 478, 488], "ζ = 1/4*": [36, 37, 58, 59, 60, 65, 66, 70, 80, 82, 84, 90, 98, 103, 106, 108, 110, 119, 121, 127, 130, 132, 145, 146, 146, 149, 151, 151, 169, 170, 174, 176, 176, 178, 190, 190, 191, 193, 194, 199, 203, 205, 206, 207, 219, 220, 220, 222, 228, 233, 235, 250, 252, 253, 255, 259, 260, 262, 279, 280, 287, 292, 294, 295, 357, 357, 428, 429, 439, 440, 483, 490], "ζ = 1/2": [52, 52, 53, 53, 69, 69, 72, 72, 72, 72, 94, 94, 107, 107, 110, 110, 118, 118, 121, 121, 124, 124, 131, 131, 145, 145, 150, 150, 176, 176, 177, 177, 177, 177, 193, 193, 194, 194, 196, 196, 198, 198, 200, 200, 217, 217, 226, 226, 231, 231, 246, 246, 249, 249, 257, 257, 259, 259, 277, 277, 289, 289, 296, 296, 358, 358, 433, 433, 435, 435, 490, 490]}}, "density_of_states": {"bin_width_cm-1": 25, "percent_of_modes": [0, 2, 8, 9, 8, 9, 7, 13, 10, 7, 9, 7, 0, 0, 3, 0, 0, 6, 0, 3]}, "mean_frequency_cm-1": 200, "mean_frequency_by_element_cm-1": {"La": 106, "Ni": 142, "Al": 340, "S": 228}, "debye_temperature_of_the_mean_frequency_K": 383, "widest_gap_cm-1": 68, "branch_groups": [{"branches": 64, "range_cm-1": [0, 304], "kinetic_energy_percent": {"S": 59, "La": 28}}, {"branches": 2, "range_cm-1": [354, 358], "kinetic_energy_percent": {"S": 98}}, {"branches": 4, "range_cm-1": [426, 447], "kinetic_energy_percent": {"Al": 59, "S": 40}}, {"branches": 2, "range_cm-1": [473, 490], "kinetic_energy_percent": {"Al": 63, "S": 37}}], "zero_point_energy_meV_per_atom": 37.2, "vibrational_free_energy_meV_per_atom": {"50 K": 37, "100 K": 33, "200 K": 16, "298 K": -11, "600 K": -136, "1000 K": -360}, "vibrational_entropy_J_per_K_mol_atoms": {"50 K": 3.1, "100 K": 9.9, "200 K": 22.1, "298 K": 30.8, "600 K": 47.4, "1000 K": 59.9}, "isochoric_heat_capacity_J_per_K_mol_atoms": {"50 K": 6.1, "100 K": 13.9, "200 K": 20.6, "298 K": 22.7, "600 K": 24.3, "1000 K": 24.7}, "isochoric_specific_heat_at_298_K_J_per_g_K": 0.375, "mean_on_site_force_constant_N_per_m": {"La": 116, "Ni": 76, "Al": 217, "S": 112}, "rms_displacement_along_one_axis_at_298_K_Å": {"La": 0.093, "Ni": 0.098, "Al": 0.091, "S": 0.095}, "rms_displacement_along_one_axis_at_0_K_Å": {"La": 0.038, "Ni": 0.048, "Al": 0.051, "S": 0.053}, "rms_displacement_by_axis_at_298_K_Å": {"La": {"c": 0.102, "perpendicular to c": 0.089}, "Ni": {"c": 0.102, "perpendicular to c": 0.095}, "Al": {"c": 0.081, "perpendicular to c": 0.096}, "S": {"c": 0.097, "perpendicular to c": 0.095}}}, "ground_state": {"method": "r²SCAN", "program": "dft", "energy_above_hull_meV_per_atom": 0, "magnetic_order": "antiferromagnetic"}, "notes_on_the_results": {"notes": ["The zone's boundary is listed only where a wave doubles the cell. The softest mode there has 78% of its kinetic energy on La and 19% on S, and moves the atoms mostly perpendicular to c. La moves furthest.", "The forces are those of its calculated antiferromagnetic order at 0 K.", "The remaining notes are on the crystal's structure and ground state.", "Without a U, the gap in r²SCAN of a compound with moments on an open d shell can be several times too narrow."]}, "run_times": {"this_property": ["r²SCAN single point, 109 runs (spin-polarised): from 63 s (24 atoms, 72 k-points) to 3.9 min (48 atoms, 36 k-points) on 16 vCPUs, summing to 3.8 h.", "PBEsol+U single point (24 atoms, 36 k-points, spin-polarised): 52 s on 4 vCPUs (AMD EPYC).", "PBEsol+U single point (24 atoms, 112 k-points, spin-polarised): 29 s on 16 vCPUs (AMD EPYC).", "PBEsol+U relaxation (24 atoms, 36 k-points, spin-polarised, 6 steps): 38 s on 16 vCPUs (AMD EPYC).", "PBEsol+U single point with band energies, 2 runs (24 atoms, 112 k-points, spin-polarised): 59 s (bands at 35 k-points) and 66 s (bands at 33 k-points) on 16 vCPUs (AMD EPYC).", "PBEsol+U DFPT permittivity and Born charges with their ground state (24 atoms, 45 k-points, 288-point k-mesh for the field's response in a reduced basis, spin-polarised): 11 min on 32 vCPUs (Intel Xeon).", "phonopy, phonon spectrum and thermal properties from given force constants (24 atoms): 4 s on 4 vCPUs (AMD EPYC).", "phonopy, phonon density of states from given force constants (24 atoms): 3 s on 4 vCPUs (AMD EPYC).", "phonopy, phonon dispersion from given force constants (24 atoms): 1 s on 4 vCPUs (AMD EPYC).", "Together these used 68 vCPU-hours."]}}